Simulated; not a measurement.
{"formula": "Ca2NiAl4Ge2", "space_group": "I4/mmm", "property": "electric field gradients and quadrupole couplings", "method": {"name": "r²SCAN", "program": "our DFT code", "known_error": "In our tests on 74 crystals, 83 quadrupole couplings of various elements lay typically 10% from the measured ones, and within 25% four times in five, though small ones can be far off."}, "notes": ["The gradients are for atoms at rest. Vzz is the tensor's principal value of largest size. A coupling is the size of eQVzz/h, for the isotope's tabulated quadrupole moment Q (Stone, IAEA, INDC(NDS)-0833, 2021).", "The gradient at Ni is less sure than the known error says. In our repeats of gradients over 0.3 × 10²¹ V/m² that passed our other checks, our DFT code's and VASP's sizes differed by over a quarter at 17 of 48 sites of Ni and 12 of 44 of Ir, against 4% of all others."], "caution": "Some of these results are doubtful; see the notes after them.", "structure": {"cell": {"a": 4.144, "c": 19.832}, "sites": [["Ca", "4e", 0, 0, 0.1865], ["Ni", "2a", 0, 0, 0], ["Al", "8g", 0, 0.5, 0.0657], ["Ge", "4e", 0, 0, 0.3467]], "relaxed_in": "r²SCAN", "starting_structure": "a calculated one, made by putting other elements into a structure from the Materials Project or the Crystallography Open Database and relaxing it with the learned potential PET-OMat"}, "values": {"sites": {"Ca": {"Vzz_1e21_V_per_m2": 0.99, "asymmetry": 0.0, "isotope": "43Ca", "quadrupole_coupling_size_MHz": 0.976, "highest_NQR_line_MHz": 0.209}, "Ni": {"Vzz_1e21_V_per_m2": -0.03}, "Al": {"Vzz_1e21_V_per_m2": 3.09, "asymmetry": 0.75, "Vzz_axis": "at right angles to c", "isotope": "27Al", "quadrupole_coupling_size_MHz": 11.0, "highest_NQR_line_MHz": 3.02}, "Ge": {"Vzz_1e21_V_per_m2": 0.66, "asymmetry": 0.0, "isotope": "73Ge", "quadrupole_coupling_size_MHz": 3.11, "highest_NQR_line_MHz": 0.519}}}, "ground_state": {"method": "r²SCAN", "program": "our DFT code", "energy_above_hull_meV_per_atom": 0, "magnetic_order": "none"}, "notes_on_the_results": {"notes": ["By Löwdin's projections, Al's p orbital along the axis of Vzz holds 0.57 electrons, and the two across it 0.79 each on average. These counts move charge from anions to cations, so they compare only between sites with like neighbours, and to about 0.03 electron. In our tests such counts followed large changes of a gradient, but not always those of about 10%.", "At Ca, Ni and Ge, a coarser mesh of k-points may change the gradient by up to a quarter, or by 0.04 × 10²¹ V/m² where it is small.", "At Ni the asymmetry comes out as 0.00, and 61Ni's coupling and highest NQR line as 0.099 and 0.05 MHz. Only Vzz is given as a value, and it shows only that the gradient is near zero, since in a metal so small a one may be mostly the k-mesh's noise."]}, "run_times": {"this_property": ["Our DFT code, r²SCAN single point with electric field gradients (9 atoms, 2,352 k-points): 11 s on 16 vCPUs (AMD EPYC).", "Our DFT code, r²SCAN single point with electric field gradients (9 atoms, 1,125 k-points): 21 s on 4 vCPUs (AMD EPYC).", "Our DFT code, r²SCAN single point (9 atoms, 576 k-points): 25 s on 4 vCPUs (AMD EPYC).", "Together these used 6.0 vCPU-minutes."]}}